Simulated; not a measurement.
{"formula": "Cu2NpO4", "space_group": "C2/m", "property": "band gap", "method": {"name": "HSE06, without phonons or spin–orbit coupling", "program": "dft"}, "notes": ["HSE06 exaggerates a metal's splitting of the spins, and can make a half-metal of one that really has no such gap, or no moments.", "The calculation keeps the crystal's symmetry, so it could miss a gap that needs orbitals or charges to order, or atoms to pair.", "The remaining notes are on the crystal's structure and ground state.", "r²SCAN binds monovalent Cu in oxides too weakly against divalent Cu and the metal, by about 0.1 eV for each Cu atom in our test against measurement. So it makes Cu₂O unstable against CuO and Cu, though the real one is stable.", "A partly filled 5f shell has several states in r²SCAN, and a calculation can end in one that is up to 0.1 eV per atom above the lowest, with another gap and another ranking of the magnetic orders.", "The ground state's moments on neptunium are the spins alone, without the orbital moments that spin–orbit coupling brings. The real moments on neptunium, and their order, may be quite different, or they may vanish.", "r²SCAN puts the filled 5f levels of neptunium too high and the empty ones too low, which can close a gap, and then makes its magnetic order unreliable.", "Without a U, r²SCAN can turn an insulating oxide or halide with moments into a metal.", "r²SCAN can give a metal moments that are too large, or that the real one lacks, and can choose the wrong order."], "caution": "Some of these results are doubtful; see the notes after them.", "structure": {"cell": {"a": 11.698, "b": 3.488, "c": 4.648, "beta": 108.69}, "sites": [["Cu", "4i", 0.2938, 0, 0.2773], ["Np", "2a", 0, 0, 0], ["O", "4i", 0.1476, 0, 0.3648], ["O", "4i", 0.4312, 0, 0.1704]], "relaxed_in": "r²SCAN", "starting_structure": "a calculated one from the Alexandria database"}, "values": {"band_gap_eV": 0.0, "gap_of_one_spin_eV": 4.06}, "ground_state": {"method": "r²SCAN", "program": "dft", "energy_above_hull_meV_per_atom": 127, "band_gap_eV": 0.0, "band_gap_with_spin_orbit_eV": 0.0, "magnetic_order": "ferromagnetic"}, "notes_on_the_results": {"notes": ["The bands touch, cross or nearly do, so any gap is under 0.05 eV.", "The band edges aren't followed once the gap has closed, so how far the bands overlap or have crossed is unknown.", "It is a half-metal in HSE06: the minority spin has a gap of 4.06 eV, with the Fermi level about 1.5 eV above the gap's lower edge.", "HSE06's state is the lower of two that were found with the d or f orbitals filled differently, by 31 meV per atom.", "In r²SCAN it is a half-metal too.", "The remaining notes are on the crystal's structure and ground state.", "The gap depends on the magnetic order: on the k-points of the final runs in r²SCAN, an order with opposed spins at +4.5 meV per Np has a gap of about 0.5 eV, where the given order has none."], "on_the_method": {"known_error": "In our tests HSE06 and r²SCAN disagreed on which magnets are half-metals, as on Co₂MnSi and Co₂FeSi, and we have no test of one spin's gap against measurement."}}, "run_times": {"this_property": ["HSE06 single point with band energies, 3 runs (7 atoms, 243 k-points, spin-polarised): from 9.7 min to 20 min (both of those: bands at 12 k-points) on 16 vCPUs (Intel Xeon), summing to 44 min.", "PBEsol+U single point, 2 runs (7 atoms, 36 k-points, spin-polarised): 11 to 12 s each on 4 vCPUs (Intel Xeon).", "PBEsol+U search for the lowest filling of the orbitals (7 atoms, 36 k-points, spin-polarised, light settings): 82 s on 4 vCPUs (Intel Xeon).", "Together these used 12 vCPU-hours."]}}